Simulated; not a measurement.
{"formula": "Sr3Lu2O6", "space_group": "I4/mmm", "property": "shifts of the vibrations at Γ with pressure", "method": {"name": "harmonic modes at Γ, from force constants by perturbation theory in r²SCAN, in cells with 2% less and more volume, with the shape and atoms relaxed", "program": "The DFT code, with our own scripts for the modes and their slopes", "known_error": "In our tests on 14 insulators without moments, half of 62 measured slopes, all under 10 cm⁻¹ per GPa, were met within 0.4, and nine in ten within 1.1."}, "notes": ["A Grüneisen parameter is −d ln ν/d ln V, and a slope is that times the frequency over the bulk modulus, both at zero pressure and 0 K.", "A line whose frequency is imaginary or zero is given no shift.", "In our tests, two codes' Grüneisen parameters differed by up to 0.15 for lines above 170 cm⁻¹, and mostly by up to 0.4 for those from 90 to 150, and none under 90 was compared. For a line near 90 cm⁻¹ that pressure softens fast, they were −5.9 and −4.4.", "Polar modes are taken at their transverse frequencies.", "A negative frequency is an imaginary one.", "Wavevectors q are in the reciprocal axes of the conventional cell.", "The remaining notes are on the crystal's structure and ground state.", "The gap in r²SCAN is typically 20 to 30% too narrow, by our tests."], "caution": "Some of these results are doubtful; see the notes after them.", "structure": {"cell": {"a": 4.215, "c": 20.238}, "sites": [["Sr", "2a", 0, 0, 0], ["Sr", "4e", 0, 0, 0.1819], ["Lu", "4e", 0, 0, 0.3996], ["O", "4e", 0, 0, 0.2982], ["O", "8g", 0, 0.5, 0.0806]], "relaxed_in": "r²SCAN", "starting_structure": "a guess, made by putting other elements into a structure that a learned potential had relaxed, and scaling its cell"}, "values": {"highest_mode_slope_cm-1_per_GPa": null, "highest_mode_gruneisen_parameter": null, "least_gruneisen_parameter_of_modes_from_50_cm-1": null, "modes": [{"frequency_cm-1": -56, "symmetry": "Eu", "allowed_in": "infrared", "gruneisen_parameter": null, "slope_cm-1_per_GPa": null, "kinetic_energy_and_motion": "Sr 49%, O 48%"}, {"frequency_cm-1": -19, "symmetry": "Eg", "allowed_in": "Raman", "gruneisen_parameter": null, "slope_cm-1_per_GPa": null, "kinetic_energy_and_motion": "Sr 82%, O 15%"}, {"frequency_cm-1": 75, "symmetry": "Eg", "allowed_in": "Raman", "gruneisen_parameter": null, "slope_cm-1_per_GPa": null, "kinetic_energy_and_motion": "Lu 74%, O 26%"}, {"frequency_cm-1": 115, "symmetry": "A1g", "allowed_in": "Raman", "gruneisen_parameter": null, "slope_cm-1_per_GPa": null, "kinetic_energy_and_motion": "Lu 88%"}, {"frequency_cm-1": 119, "symmetry": "Eu", "allowed_in": "infrared", "gruneisen_parameter": null, "slope_cm-1_per_GPa": null, "kinetic_energy_and_motion": "Sr 70%, O 30%"}, {"frequency_cm-1": 127, "symmetry": "A2u", "allowed_in": "infrared", "gruneisen_parameter": null, "slope_cm-1_per_GPa": null, "kinetic_energy_and_motion": "Sr 63%, O 20%, Lu 18%"}, {"frequency_cm-1": 140, "symmetry": "B2u", "allowed_in": "neither Raman nor infrared", "gruneisen_parameter": null, "slope_cm-1_per_GPa": null, "kinetic_energy_and_motion": "O 100%"}, {"frequency_cm-1": 153, "symmetry": "Eu", "allowed_in": "infrared", "gruneisen_parameter": null, "slope_cm-1_per_GPa": null, "kinetic_energy_and_motion": "Sr 43%, O 29%, Lu 28%"}, {"frequency_cm-1": 169, "symmetry": "A2u", "allowed_in": "infrared", "gruneisen_parameter": null, "slope_cm-1_per_GPa": null, "kinetic_energy_and_motion": "Sr 87%"}, {"frequency_cm-1": 187, "symmetry": "A1g", "allowed_in": "Raman", "gruneisen_parameter": null, "slope_cm-1_per_GPa": null, "kinetic_energy_and_motion": "Sr 96%"}, {"frequency_cm-1": 196, "symmetry": "Eg", "allowed_in": "Raman", "gruneisen_parameter": null, "slope_cm-1_per_GPa": null, "kinetic_energy_and_motion": "O 79%, Sr 17%"}, {"frequency_cm-1": 230, "symmetry": "Eu", "allowed_in": "infrared", "gruneisen_parameter": null, "slope_cm-1_per_GPa": null, "kinetic_energy_and_motion": "O 83%, Lu 16%"}, {"frequency_cm-1": 239, "symmetry": "Eg", "allowed_in": "Raman", "gruneisen_parameter": null, "slope_cm-1_per_GPa": null, "kinetic_energy_and_motion": "O 85%"}, {"frequency_cm-1": 240, "symmetry": "B1g", "allowed_in": "Raman", "gruneisen_parameter": null, "slope_cm-1_per_GPa": null, "kinetic_energy_and_motion": "O 100%"}, {"frequency_cm-1": 297, "symmetry": "A2u", "allowed_in": "infrared", "gruneisen_parameter": null, "slope_cm-1_per_GPa": null, "kinetic_energy_and_motion": "O 68%, Lu 22%"}, {"frequency_cm-1": 379, "symmetry": "A1g", "allowed_in": "Raman", "gruneisen_parameter": null, "slope_cm-1_per_GPa": null, "kinetic_energy_and_motion": "O 95%"}, {"frequency_cm-1": 532, "symmetry": "Eg", "allowed_in": "Raman", "gruneisen_parameter": null, "slope_cm-1_per_GPa": null, "kinetic_energy_and_motion": "O 96%; stretches Lu–O"}, {"frequency_cm-1": 539, "symmetry": "Eu", "allowed_in": "infrared", "gruneisen_parameter": null, "slope_cm-1_per_GPa": null, "kinetic_energy_and_motion": "O 96%; stretches Lu–O"}, {"frequency_cm-1": 629, "symmetry": "A2u", "allowed_in": "infrared", "gruneisen_parameter": null, "slope_cm-1_per_GPa": null, "kinetic_energy_and_motion": "O 95%; stretches Lu–O"}, {"frequency_cm-1": 632, "symmetry": "A1g", "allowed_in": "Raman", "gruneisen_parameter": null, "slope_cm-1_per_GPa": null, "kinetic_energy_and_motion": "O 95%; stretches Lu–O"}], "bulk_modulus_GPa": 102, "percent_change_of_axes_for_1_percent_of_volume": {"a": 0.29, "c": 0.41}}, "ground_state": {"method": "r²SCAN", "program": "dft", "energy_above_hull_meV_per_atom": 125, "magnetic_order": "none"}, "notes_on_the_results": {"notes": ["An imaginary frequency means that in r²SCAN the crystal would distort along that vibration. Moving the atoms along the vibration at 56i cm⁻¹ would lower the space group to Imm2 or Fmm2, or further, depending on how its components are combined.", "No shift counts as a value, since the structure is unstable as calculated.", "Its harmonic spectrum, by frozen waves, has a mode of 130i cm⁻¹ at q = (1/2, 1/2, 0), so the crystal may distort at 0 K, and all of this is for the undistorted structure."]}, "run_times": {"this_property": ["r²SCAN relaxation in a fixed cell, 5 runs (11 atoms, 243 k-points): from 6 s (1 step) to 11 s (5 steps) on 16 vCPUs (AMD EPYC), summing to 39 s.", "r²SCAN DFPT Γ-point phonons with their ground state, 3 runs (11 atoms, 64 k-points): 16 to 28 s each on 16 vCPUs, summing to 67 s.", "Together these used 28 vCPU-minutes."]}}